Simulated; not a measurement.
{"material": "Hf0.5Zr0.5O2 with Sr on 3.12% of the cation sites and compensating vacancies on 1.56% of the O sites, as a (111) film at -3% biaxial strain", "wanted": "its permittivity, stiffness and piezoelectric constants", "series": ["Hf0.5Zr0.5O2 with 1 Sr on cation sites and 1 anion vacancy, in a cell of 32 formula units, as a (111) film: the strain changes", "Fluorite oxides with 1 Sr on cation sites and 1 anion vacancy, in a cell of 32 formula units, as a (111) film at -3% strain: the host changes", "Hf0.5Zr0.5O2 with 1 X on cation sites and 1 anion vacancy, in a cell of 32 formula units, as a (111) film at -3% strain: the element X changes"], "method": "Plane-wave PAW DFT in our DFT code, at 0 K, in a neutral periodic cell of 32 formula units, Zr16Hf15SrO63, with a smooth cutoff centred at 570 eV (510 in HSE06). Structures were searched with the learned potential PET-MAD, and relaxed on the forces of r²SCAN+rVV10. The cations are in one fixed quasi-random arrangement. Vacancies and guest anions are on the lowest sites that a search of each stress-free phase found. The search for the tetragonal phase leans against forms in which Hf and Zr lose their eighth bond, so such a form can lie lower. The film is a bulk cell with no surfaces, whose plane is held at this strain from the same composition's stress-free polar phase (positive is tensile). It can stretch and shear out of that plane. The other phases are clamped to that plane, each in the lowest of the orientations that fit it best. One that wasn't found may last in an orientation that fits less well. Values in r²SCAN, PBEsol and LDA are each relaxed again in that functional, on its own lattice. Gaps are between the last filled and the first empty level on four k-points that include Γ, after a search for lower electronic states, and HSE06's are on the r²SCAN+rVV10 structures. Optical permittivities and Born charges are by perturbation theory, on k-points that our DFT code refines. The ions' harmonic response, the stiffness and the Berry phases are by finite differences on the k-point (¼, ¼, ¼).", "definitions": "Permittivities are relative and at fixed strain, stiffnesses are at fixed field, and piezoelectric constants are the proper ones. All are those of one domain, with no part from moving walls, hopping defects or a change of phase. Axes 1, 2 and 3 are x, y and z, which lie along or near each cell's a, b and c. In the polar phase a is the long axis, and c points along the polarisation as counted from the fluorite structure. The tetragonal phase has a cell like the fluorite's, and its fourfold axis is that of its largest shift, which is usually a. d33f is along the normal of the film, with the plane across it clamped. A mean is a third of the trace. Stiffnesses are the slopes of the stress in the strained state, and C13 is that of σ3. The effective polar frequency is that at which one vibration with all the Born charges' strength would give the ions' part of the permittivity. The shifts are means along axis 3, for a field or a strain along it, and linearity is tested only there. Coordinations are Hoppe's effective ones.", "known_errors": ["Mean errors of r²SCAN+rVV10 against measurements at room temperature, with marks that were set beforehand: monoclinic and polar fluorites' static permittivity, 17% on 4 values (mark 25%); bulk yttria-stabilised zirconia's static permittivity, 21% on 4 values (mark 20%) and 44% on 1 change with doping, which misses; doped tetragonal and cubic films' static permittivity, 41% on 6 values (mark 25%), which misses; yttria-stabilised zirconia's optical permittivity, 9% on 1 value (mark 10%).", "For HfO2 and its alloys alone, the sizes were off by these amounts: static permittivity −31 to +145% (8 values).", "For ZrO2 and its alloys alone, the sizes were off by these amounts: static permittivity −11 to +27% (6 values); optical permittivity +9% (1 value).", "Laboratories differ by up to about half on these permittivities. Stiffnesses, piezoelectric constants, strained films and uncompensated vacancies weren't checked against measurements.", "Against denser k-meshes, in one or two doped cells, the semilocal permittivities, stiffnesses and e33 moved by 0.2% at most, and the shears' e by under 2%, but the one k-point splits tetragonal HfO2's two equal principal values by up to 6%.", "In 16 polar cells VASP, along our DFT code's patterns of shifts, differed on average by 2.9% in the ions' part of ε33, 3.7% in e33 and 0.6% in C33.", "In 3 doped hafnias, the standard deviation between two or three quasi-random arrangements was 0 to 2% in the monoclinic phase's mean static permittivity, 1 to 5% in the polar one's, 18 to 39% in the tetragonal one's and 7 to 43% in e33.", "In 5 doped zirconias, the standard deviation between two or three quasi-random arrangements was 0 to 1% in the monoclinic phase's mean static permittivity, 1 to 10% in the polar one's, 2 to 7% in the tetragonal one's and 3 to 32% in e33."], "doubts": ["Some of these results are doubtful; see the notes after them."], "phases": {"polar orthorhombic (Pca2₁)": {"mean_static_permittivity": {"r²SCAN+rVV10": 22.3, "r²SCAN": 23.0, "PBEsol": 23.7, "LDA": 22.6}, "static_permittivity_normal_to_the_film": {"r²SCAN+rVV10": 24.1, "r²SCAN": 25.3, "PBEsol": 25.8, "LDA": 24.1}, "static_permittivity_11_22_33": {"r²SCAN+rVV10": [18.9, 22.2, 25.7], "r²SCAN": [19.4, 23.2, 26.5], "PBEsol": [20.0, 24.1, 26.9], "LDA": [19.0, 22.7, 26.2]}, "mean_optical_permittivity": {"r²SCAN+rVV10": 4.87, "r²SCAN": 4.84, "PBEsol": 5.29, "LDA": 5.3}, "e33_C_per_m2": {"r²SCAN+rVV10": -2.61, "r²SCAN": -2.25, "PBEsol": -2.5, "LDA": -3.02}, "e31_C_per_m2": {"r²SCAN+rVV10": -1.16, "r²SCAN": -1.26, "PBEsol": -1.07, "LDA": -0.91}, "e32_C_per_m2": {"r²SCAN+rVV10": -2.24, "r²SCAN": -2.17, "PBEsol": -2.16, "LDA": -2.26}, "e15_C_per_m2": {"r²SCAN+rVV10": -0.12, "r²SCAN": -0.15, "PBEsol": -0.12, "LDA": -0.05}, "e24_C_per_m2": {"r²SCAN+rVV10": 0.7, "r²SCAN": 0.74, "PBEsol": 0.76, "LDA": 0.77}, "d33f_pm_per_V": {"r²SCAN+rVV10": -5.3, "r²SCAN": -6.04, "PBEsol": -5.7, "LDA": -5.37}, "C11_C22_C33_GPa": {"r²SCAN+rVV10": [430, 386, 360], "r²SCAN": [415, 391, 377], "PBEsol": [411, 374, 351], "LDA": [440, 387, 345]}, "C23_C13_C12_GPa": {"r²SCAN+rVV10": [124, 139, 180], "r²SCAN": [129, 135, 171], "PBEsol": [124, 139, 175], "LDA": [124, 152, 193]}, "C44_C55_C66_GPa": {"r²SCAN+rVV10": [92, 97, 129], "r²SCAN": [89, 89, 123], "PBEsol": [84, 88, 120], "LDA": [89, 97, 128]}, "gap_eV": {"r²SCAN+rVV10": 4.11, "r²SCAN": 4.14, "PBEsol": 3.62, "LDA": 3.6, "HSE06": 5.23}, "lattice_constants_A": {"r²SCAN+rVV10": [5.194, 4.995, 5.036], "r²SCAN": [5.208, 5.009, 5.056], "PBEsol": [5.185, 4.992, 5.033], "LDA": [5.141, 4.954, 4.988]}, "what_explains_them_in_r²SCAN+rVV10": {"angles_deg": [87.7, 87.9, 87.9], "volume_per_cation_site_A3": 32.59, "density_g_per_cm3": 8.331, "by_element": {"Sr": {"coordination": 6.3, "bond_A": 2.417, "bader_charge_e": 1.58, "mean_born_charge_e": 2.67, "shift_against_O_pm_per_MV_per_cm": 0.7, "shift_against_O_pm_per_percent_of_strain": -2.4}, "Hf": {"coordination": 6.6, "bond_A": 2.106, "bader_charge_e": 2.72, "mean_born_charge_e": 5.22, "shift_against_O_pm_per_MV_per_cm": 0.86, "shift_against_O_pm_per_percent_of_strain": -1.61}, "Zr": {"coordination": 6.7, "bond_A": 2.122, "bader_charge_e": 2.68, "mean_born_charge_e": 5.3, "shift_against_O_pm_per_MV_per_cm": 0.89, "shift_against_O_pm_per_percent_of_strain": -1.69}, "O": {"coordination": 3.3, "bond_A": 2.115, "bader_charge_e": -1.35, "mean_born_charge_e": -2.63}}, "mean_stress_in_the_plane_GPa": -12.8, "anions'_mean_polar_shift_A": 0.3, "vacancies'_and_guest_anions'_sites": [{"what": "anion vacancy", "bonded_sites": ["Hf", "Sr", "Zr"], "nearest_dopant_A": 2.1}], "effective_polar_frequency_per_cm": 316, "ions'_part_of_the_permittivity_33": {"linear": 20.9, "between fields of ±1 MV/cm": 20.9}, "with_the_ions_clamped": {"e33_C_per_m2": 0.59, "C33_GPa": 459}, "ions'_part_of_e33_C_per_m2": {"linear": -3.2, "between strains of ±0.5%": -3.2}}}, "tetragonal (P4₂/nmc)": {"orientation": "It has its fourfold axis at about 55° to the film's normal.", "mean_static_permittivity": {"r²SCAN+rVV10": 23.4, "r²SCAN": 23.4, "PBEsol": 23.5, "LDA": 22.9}, "static_permittivity_normal_to_the_film": {"r²SCAN+rVV10": 21.8, "r²SCAN": 21.1, "PBEsol": 21.3, "LDA": 22.2}, "static_permittivity's_principal_values": {"r²SCAN+rVV10": [17.8, 25.0, 27.5], "r²SCAN": [17.7, 24.4, 28.1], "PBEsol": [18.3, 24.5, 27.5], "LDA": [18.7, 24.3, 25.7]}, "mean_optical_permittivity": {"r²SCAN+rVV10": 4.75, "r²SCAN": 4.71, "PBEsol": 5.13, "LDA": 5.18}, "gap_eV": {"r²SCAN+rVV10": 4.29, "r²SCAN": 4.28, "PBEsol": 3.73, "LDA": 3.69, "HSE06": 5.41}, "lattice_constants_A": {"r²SCAN+rVV10": [5.249, 5.108, 5.117], "r²SCAN": [5.278, 5.124, 5.134], "PBEsol": [5.249, 5.113, 5.122], "LDA": [5.168, 5.065, 5.072]}, "share_of_Hf_and_Zr_with_eight_bonds_of_those_that_vacancies_allow": {"r²SCAN+rVV10": 0.15, "r²SCAN": 0.04, "PBEsol": 0.0, "LDA": 0.15}, "what_explains_them_in_r²SCAN+rVV10": {"angles_deg": [85.6, 86.4, 86.1], "volume_per_cation_site_A3": 34.07, "density_g_per_cm3": 7.971, "by_element": {"Sr": {"coordination": 6.9, "bond_A": 2.447, "bader_charge_e": 1.59, "mean_born_charge_e": 2.56, "shift_against_O_pm_per_MV_per_cm": 0.86}, "Hf": {"coordination": 6.4, "bond_A": 2.119, "bader_charge_e": 2.72, "mean_born_charge_e": 5.13, "shift_against_O_pm_per_MV_per_cm": 0.86}, "Zr": {"coordination": 6.3, "bond_A": 2.128, "bader_charge_e": 2.68, "mean_born_charge_e": 5.21, "shift_against_O_pm_per_MV_per_cm": 0.87}, "O": {"coordination": 3.2, "bond_A": 2.127, "bader_charge_e": -1.35, "mean_born_charge_e": -2.58}}, "mean_stress_in_the_plane_GPa": -1.7, "anions'_mean_tetragonal_shift_along_a_b_c_A": [0.29, 0.0, 0.0], "vacancies'_and_guest_anions'_sites": [{"what": "anion vacancy", "bonded_sites": ["Hf", "Hf", "Zr"], "nearest_dopant_A": 4.3}], "effective_polar_frequency_per_cm": 292, "ions'_part_of_the_permittivity_33": {"linear": 20.9, "between fields of ±1 MV/cm": 21.0}}}, "monoclinic (P2₁/c)": {"not_found": "It relaxed to a structure nearer to the tetragonal phase. It ended 0.35 Å rms from the pure tetragonal phase, with 1 atom over 0.7 Å from its sites, and 42% of the way to the monoclinic phase."}}, "changes": {"from": "Hf0.5Zr0.5O2 with Sr on 3.12% of the cation sites and compensating vacancies on 1.56% of the O sites, as a (111) film at 0% biaxial strain", "the polar phase's static permittivity normal to the film": {"r²SCAN+rVV10": 0.7, "r²SCAN": 1.1, "PBEsol": 1.0, "LDA": 0.8, "methods_agree_on_the_sign": "yes"}, "the polar phase's e33, in C/m²": {"r²SCAN+rVV10": -1.12, "r²SCAN": -0.93, "PBEsol": -1.11, "LDA": -1.41, "methods_agree_on_the_sign": "yes"}, "the polar phase's d33 with its plane clamped, in pm/V": {"r²SCAN+rVV10": -2.69, "r²SCAN": -3.17, "PBEsol": -3.18, "LDA": -3.19, "methods_agree_on_the_sign": "yes"}, "the tetragonal phase's static permittivity normal to the film, with its fourfold axis at about 55° to the film's normal": {"r²SCAN+rVV10": -38.9, "r²SCAN": -17.5, "PBEsol": -33.4, "LDA": -21.9, "methods_agree_on_the_sign": "yes", "note": "In at least one method the other case's tetragonal cell is far from its pure phase."}}, "r²SCAN+rVV10_structure_of_the_polar_phase": {"cell_A": [[10.383, 0.198, 0.199], [0.176, 9.987, 0.199], [0.176, 0.198, 10.068]], "fractional_positions": {"Sr": "0.0004 0.0181 0.9998", "Hf": "0.9817 0.9908 0.5008; 0.0142 0.7577 0.2518; 0.9831 0.4962 0.5013; 0.0140 0.2559 0.7410; 0.7325 0.7599 0.5008; 0.7277 0.2577 0.4985; 0.5172 0.7575 0.7526; 0.5162 0.7582 0.2527; 0.4897 0.4969 0.9978; 0.4849 0.4946 0.4975; 0.5177 0.2578 0.7485; 0.2626 0.9829 0.2530; 0.2319 0.7569 0.0009; 0.2297 0.7599 0.5020; 0.2526 0.2639 0.9891", "Zr": "0.0130 0.7582 0.7553; 0.9883 0.4848 0.9982; 0.0136 0.2632 0.2718; 0.7651 0.9867 0.7460; 0.7649 0.9854 0.2471; 0.7371 0.7612 0.0032; 0.7653 0.4870 0.7504; 0.7637 0.4896 0.2473; 0.7295 0.2558 0.9998; 0.4811 0.9905 0.0004; 0.4818 0.9897 0.5007; 0.5143 0.2563 0.2507; 0.2612 0.9843 0.7544; 0.2644 0.4916 0.7448; 0.2639 0.4924 0.2459; 0.2368 0.2586 0.4961", "O": "0.8661 0.8504 0.8722; 0.8789 0.8469 0.6221; 0.8711 0.8533 0.3787; 0.8730 0.8356 0.1314; 0.9346 0.5786 0.8148; 0.8140 0.5876 0.5679; 0.9328 0.5837 0.3166; 0.8149 0.5774 0.0617; 0.8735 0.3407 0.8747; 0.8789 0.3517 0.6220; 0.8654 0.3551 0.3798; 0.8892 0.3384 0.1252; 0.9332 0.0815 0.7712; 0.8065 0.0802 0.5483; 0.9419 0.0810 0.2968; 0.7966 0.0848 0.0672; 0.6148 0.8939 0.8752; 0.6288 0.8929 0.6248; 0.6164 0.8915 0.3745; 0.6270 0.8952 0.1265; 0.6839 0.6587 0.8182; 0.5629 0.6603 0.5665; 0.6848 0.6586 0.3203; 0.5657 0.6593 0.0711; 0.6175 0.3937 0.8714; 0.6302 0.3946 0.6230; 0.6156 0.3931 0.3727; 0.6327 0.3934 0.1238; 0.6822 0.1595 0.8145; 0.5596 0.1591 0.5674; 0.6841 0.1610 0.3167; 0.5504 0.1633 0.0623; 0.3710 0.8513 0.8784; 0.3778 0.8494 0.6278; 0.3686 0.8499 0.3786; 0.3823 0.8514 0.1267; 0.4333 0.5883 0.8146; 0.3154 0.5879 0.5646; 0.4325 0.5855 0.3122; 0.3166 0.5842 0.0641; 0.3757 0.3584 0.8694; 0.3834 0.3514 0.6202; 0.3681 0.3554 0.3708; 0.3849 0.3545 0.1192; 0.4216 0.0941 0.8206; 0.3099 0.0863 0.5721; 0.4306 0.0838 0.3152; 0.2919 0.0831 0.0682; 0.1250 0.8799 0.8702; 0.1271 0.8967 0.6244; 0.1163 0.8939 0.3771; 0.1394 0.8792 0.1345; 0.1811 0.6517 0.8251; 0.0652 0.6576 0.5714; 0.1845 0.6591 0.3253; 0.0699 0.6435 0.0784; 0.1239 0.3879 0.8720; 0.1322 0.3913 0.6230; 0.1184 0.4001 0.3740; 0.1322 0.3611 0.1215; 0.1664 0.1493 0.8410; 0.0587 0.1683 0.5474; 0.1859 0.1595 0.3143"}}, "notes_on_the_results": {"doubts": ["In every method the tetragonal cell has distorted with the cell's own period, and only 0 to 15% of the Hf and Zr that could have eight bonds keep them. That can halve its permittivity."]}, "run_times": ["one phase's search with PET-MAD, and its r²SCAN+rVV10 relaxations in our DFT code, 3 runs (95 atoms): 459 to 1,059 s each on 4 vCPUs (AMD EPYC).", "one phase's search with PET-MAD, and its r²SCAN+rVV10 relaxations in our DFT code, 3 runs (95 atoms): 551 to 1,806 s each on 8 vCPUs (AMD EPYC).", "one phase's r²SCAN+rVV10 relaxations in our DFT code as a clamped film, with starts and steps from PET-MAD, 3 runs (95 atoms): 171 to 340 s each on 8 vCPUs (AMD EPYC, Intel Xeon).", "r²SCAN+rVV10 relaxations and responses to fields and strains, for 2 phases, in our DFT code (95 atoms): 3,054 s on 16 vCPUs (Intel Xeon).", "the phases relaxed again in r²SCAN, in our DFT code, with steps from PET-MAD (95 atoms): 179 s on 8 vCPUs (Intel Xeon).", "r²SCAN relaxations and responses to fields and strains, for 2 phases, in our DFT code (95 atoms): 1,740 s on 16 vCPUs (Intel Xeon).", "the phases relaxed again in PBEsol, in our DFT code, with steps from PET-MAD (95 atoms): 158 s on 8 vCPUs (Intel Xeon).", "PBEsol relaxations and responses to fields and strains, for 2 phases, in our DFT code (95 atoms): 1,235 s on 16 vCPUs (Intel Xeon).", "the phases relaxed again in LDA, in our DFT code, with steps from PET-MAD (95 atoms): 155 s on 8 vCPUs (AMD EPYC).", "LDA relaxations and responses to fields and strains, for 2 phases, in our DFT code (95 atoms): 1,513 s on 16 vCPUs (Intel Xeon).", "HSE06 single points in our DFT code, with a search for lower electronic states (95 atoms): 864 s on 16 vCPUs (Intel Xeon 6975P-C)."]}